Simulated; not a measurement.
{"formula": "CaBiO2I", "space_group": "Cmcm", "property": "band gap under pressure", "method": {"name": "r²SCAN, from cells of slightly less and more volume with the shape and atoms relaxed, at 0 K", "program": "dft", "known_error": "In our tests of r²SCAN on nine mostly stiff crystals without moments, the gap's dE/d ln V was on average 1.0 eV from the measured one and its dE/dP 7 meV per GPa, though a soft crystal's error per GPa can be many times that."}, "notes": ["The slopes leave out spin–orbit coupling, which can change them.", "The remaining notes are on the crystal's structure and ground state.", "With spin–orbit coupling a gap in r²SCAN is usually too narrow, so it needn't be nearer the real one than the gap without."], "caution": "Some of these results are doubtful; see the notes after them.", "values": {"gap_slope_with_pressure_meV_per_GPa": null, "gap_slope_with_log_volume_eV": null, "least_direct_gap_slope_with_log_volume_eV": -2.98, "hydrostatic_bulk_modulus_GPa": 40.7}, "structure": {"cell": {"a": 5.748, "b": 13.34, "c": 5.668}, "sites": [["Ca", "4c", 0, 0.0809, 0.25], ["Bi", "4c", 0, 0.4222, 0.25], ["O", "8e", 0.262, 0, 0], ["I", "4c", 0, 0.7568, 0.25]], "relaxed_in": "r²SCAN", "starting_structure": "a calculated one from the Alexandria database"}, "ground_state": {"method": "r²SCAN", "program": "dft", "energy_above_hull_meV_per_atom": 0, "band_gap_eV": 3.32, "band_gap_with_spin_orbit_eV": 2.99, "magnetic_order": "none"}, "notes_on_the_results": {"notes": ["With 2% less and more volume (steps of 0.02 in ln V), and the shape and atoms relaxed, the pressure changes by +0.86 and −0.77 GPa, which is a bulk modulus of 40.7 GPa. Each 1% of volume changes a by 0.22%, b by 0.64% and c by 0.14%.", "The r²SCAN gap changes by −3 meV when squeezed and by −46 meV when stretched. Those make no single slope, as the top of the valence bands moves to another k-point when squeezed. The squeezed side alone gives a dE/d ln V of 0.15 eV and the stretched side −2.30, and neither counts as a result.", "The least direct gap changes by +61 meV when squeezed and by −58 meV when stretched, so its dE/d ln V is −2.98 eV and its dE/dP is 73.2 meV per GPa.", "The remaining notes are on the crystal's structure and ground state.", "An estimate puts this formula's other structure higher. It rests on a stored DFT result in the DFT code's r²SCAN+rVV10, shifted by a fit to the scale of the DFT code's r²SCAN. Only the shift depends on a structure that a learned potential relaxed.", "Without spin–orbit coupling, a wide gap in r²SCAN of an oxide of Bi is typically within about 10% of the measured edge of absorption."]}, "run_times": {"this_property": ["r²SCAN relaxation in a fixed cell, 6 runs (10 atoms, 200 k-points): from 6 s to 21 s (both of those: 4 steps) on 16 vCPUs, summing to 77 s.", "r²SCAN single point with band energies, 3 runs (10 atoms, 48 k-points): from 26 s (bands at 37 k-points) to 27 s (bands at 35 k-points) on 4 vCPUs (Intel Xeon), summing to 79 s.", "Together these used 26 vCPU-minutes."]}}